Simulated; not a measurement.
{"formula": "Sr2Mg12Sn7", "space_group": "P-3", "property": "relaxed structure and formation energy", "method": {"name": "r²SCAN", "program": "dft", "known_error": "On alloys and other crystals with few anions or none in our tests, it missed measured formation enthalpies by 0.05 eV per atom and volumes by 1.5% on average. Its competing phases and elements may have used any of our builds. Put on one zero, their energies agreed within 0.13 meV per atom in nine of ten, but about one magnetic run in fifty ended in another state."}, "notes": ["A learned potential took the relaxation's first steps, and DFT finished it. No distortion of lower symmetry was looked for, except any that an order of spins or orbitals brings, so the crystal may be unstable against one.", "The values with spin–orbit coupling rest on a further run, with no atom moved. All the others leave it out.", "The hull is built from a list of measured and predicted phases of these elements, in the same method. Most of those were relaxed by a learned potential and then loosely by DFT, which in a few left the potential's cell as it was.", "A label such as Mg1 counts that element's sites, in the structure's order.", "The formation energy is relative to fcc Sr (ferromagnetic in r²SCAN, unlike the real metal; the moments lower that metal by about 8 meV per Sr atom), hcp Mg and grey Sn.", "r²SCAN puts grey tin, the reference for Sn, about 0.1 eV per atom too far below white tin, the metal (against the real difference in Mehl et al., arXiv:2010.07168). So a metal's formation energy can be about 0.1 eV too high for each Sn atom, as our fit to measured intermetallics also finds, with a wide scatter. That changes its energy above the hull only where elemental Sn is a competing phase."], "caution": "Some of these results are doubtful; see the notes after them.", "structure": {"cell": {"a": 11.663, "c": 4.597}, "sites": [["Sr", "2d", "1/3", "2/3", 0.2439], ["Mg", "6g", 0.0482, 0.4285, 0.7502], ["Mg", "6g", 0.1111, 0.2593, 0.2424], ["Sn", "1a", 0, 0, 0], ["Sn", "6g", 0.1227, 0.7061, 0.7434]], "relaxed_in": "r²SCAN", "before_relaxation": {"source": "a calculated one from the Alexandria database", "space_group": "P-3", "cell": {"a": 11.721, "c": 4.609}, "sites": [["Sr", "2d", "1/3", "2/3", 0.2445], ["Mg", "6g", 0.0466, 0.4283, 0.7508], ["Mg", "6g", 0.11, 0.2596, 0.2486], ["Sn", "1a", 0, 0, 0], ["Sn", "6g", 0.125, 0.7072, 0.7449]]}}, "values": {"formation_energy_eV_per_atom": -0.362, "energy_above_hull_meV_per_atom": 15, "cohesive_energy_eV_per_atom": 2.6, "band_gap_eV": 0.0, "states_at_fermi_level_per_eV_per_atom": 0.12, "unenhanced_sommerfeld_coefficient_mJ_per_K2_per_mol_of_atoms": 0.28, "density_g_per_cm3": 3.98, "volume_Å3_per_atom": 25.78, "magnetic_order": "none", "formation_energy_with_spin_orbit_eV_per_atom": -0.363, "band_gap_with_spin_orbit_eV": 0.0, "states_at_fermi_level_with_spin_orbit_per_eV_per_atom": 0.13, "dimensions_of_bonding": 3, "is_polar": false, "nearest_neighbours_Å": {"Mg–Sn": 2.85, "Sr–Sn": 3.56}, "neighbours": {"Sr": "6 Sn at 3.56 Å and 12 Mg at 3.83 to 4.12 Å", "Mg1": "4 Sn at 2.90 to 2.95 Å, 5 Mg at 3.24 to 3.37 Å and 3 Sr (1 at 3.83, 1 at 3.87 and 1 at 4.01 Å)", "Mg2": "4 Sn at 2.85 to 3.05 Å, 7 Mg at 3.24 to 3.54 Å and 1 Sr at 4.12 Å", "Sn1": "6 Mg at 2.85 Å", "Sn2": "7 Mg at 2.90 to 3.05 Å and 2 Sr at 3.56 Å"}, "lowest_mixture_of_other_formulas": [{"formula": "Mg2Sn", "space_group": "Fm-3m", "share_of_atoms": 0.714, "formation_energy_eV_per_atom": -0.26, "structure_is_from": "the Materials Project"}, {"formula": "SrMgSn", "space_group": "Pnma", "share_of_atoms": 0.286, "formation_energy_eV_per_atom": -0.667, "structure_is_from": "the Materials Project"}], "energy_above_that_mixture_meV_per_atom": 15}, "notes_on_the_results": {"notes": ["The states at the Fermi level are averaged over about 0.1 eV. Its bands overlap so little that this average may be what gives it most of them, so they and the Sommerfeld coefficient are only rough.", "Another structure of this formula, one built by analogy with a form of Sr₂Mg₁₂Pt₇, in space group P-6, lies 11 meV per atom below the crystal. That structure has a formation energy of −0.373 eV per atom and 25.5 Å³ per atom, and is listed with 21 atoms in its primitive cell. On its own mesh of k-points, that structure's gap is zero in r²SCAN.", "The relaxed crystal is itself among the listed phases, one from Alexandria.", "No moments survive from a start with parallel spins.", "It has no gap, as the valence and conduction bands overlap, by at least 0.05 eV.", "With spin–orbit coupling it has no gap, as the valence and conduction bands overlap by at least 0.16 eV. Without it there is none, as they overlap by at least 0.05 eV. The two overlaps come from different k-points, so a change in them needn't all be the coupling's.", "Its bands, in r²SCAN, touch or overlap only slightly, and that functional can close a real gap."]}, "run_times": {"relaxation_and_ground_state": ["The learned potential PET-MAD, first guess at the structure, which DFT may not use (21 atoms): 21 s on 4 vCPUs (AMD EPYC).", "r²SCAN single point, 4 runs (21 atoms): from 23 s (81 k-points, light settings) to 59 s (192 k-points) on 4 vCPUs, summing to 2.5 min.", "r²SCAN relaxation (21 atoms, 81 k-points, 4 steps): 3 s on one H100 GPU.", "r²SCAN single point with band energies, 3 runs (21 atoms, 84 k-points): from 35 s (bands at 30 k-points) to 74 s (bands at 40 k-points) on 4 vCPUs (Intel Xeon), summing to 3.0 min.", "r²SCAN single point with density of states (21 atoms, 45 k-points, 360-point k-mesh for the density of states): 79 s on 4 vCPUs (Intel Xeon 6975P-C).", "r²SCAN+SOC single point with density of states (21 atoms, 45 k-points, 360-point k-mesh for the density of states): 5 s on one H100 GPU.", "r²SCAN+SOC single point with band energies (21 atoms, 45 k-points, bands at 10 k-points): 2.6 min on 4 vCPUs (Intel Xeon Platinum 8259CL).", "Together these used 39 vCPU-minutes and 8 s of an H100."]}}